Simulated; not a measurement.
{"formula": "LiGd2FeO6", "space_group": "R-3", "property": "band gap", "method": {"name": "HSE06, without phonons or spin–orbit coupling", "program": "dft", "known_error": "In our tests on 44 magnetic insulators of 3d metals, HSE06 missed the measured gap, mostly an edge of absorption, by 0.7 eV on average, and was usually too wide."}, "notes": ["Whether the gap is direct is judged in the zone of the magnetic cell, which is twice as large as the crystal's primitive cell and folds its bands.", "Excitations within a partly filled d shell can absorb light far below this gap.", "HSE06 with spin–orbit coupling isn't set up here for magnets.", "The remaining notes are on the crystal's structure and ground state.", "r²SCAN+U can choose the wrong magnetic order, or give one to a crystal that really has none."], "values": {"band_gap_eV": 2.66, "gap_type": "indirect", "least_direct_gap_eV": 2.82, "band_gap_with_spin_orbit_eV": null, "sizes_of_the_largest_moments_within_atomic_spheres_μB": {"Gd": 6.88, "Fe": 2.67}}, "structure": {"cell": {"a": 5.399, "c": 12.578}, "sites": [["Li", "3a", 0, 0, 0], ["Gd", "6c", 0, 0, 0.2509], ["Fe", "3b", 0, 0, 0.5], ["O", "18f", 0.0202, 0.4331, 0.2492]], "relaxed_in": "r²SCAN+U (U = 2.5 eV on Fe)", "starting_structure": "a guess, made by putting other elements into another crystal's structure, and relaxing or resizing it with learned potentials"}, "ground_state": {"method": "r²SCAN+U", "program": "dft", "energy_above_hull_meV_per_atom": 28, "band_gap_eV": 1.78, "magnetic_order": "antiferromagnetic"}, "notes_on_the_results": {"notes": ["The remaining notes are on the crystal's structure and ground state.", "Another structure of this formula, one from our own calculations in space group P2_1/c, lies 27 meV per atom below the crystal."]}, "run_times": {"this_property": ["HSE06 single point (20 atoms, 32 k-points, spin-polarised): 30 s on 16 vCPUs (Intel Xeon)."]}}